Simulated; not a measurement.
{"formula": "Y8Ga3Te4Se", "space_group": "R-3m", "property": "orbital make-up of the electronic states", "method": {"name": "r²SCAN+rVV10, with Löwdin's projections of the states", "program": "our DFT code", "known_error": "In our tests on 61 crystals, our DFT code and VASP agreed within 0.05 eV on a centre and 1 point on a share nine times in ten, but another choice of orbitals often changes a share by 10 to 60% of itself, and typically moves a centre by 0.1 eV, or by 0.3 for an early metal's d and 0.7 for a metal's p."}, "notes": ["Our DFT code projects the states on free atoms' orbitals, made orthogonal by Löwdin's method, and our own script averages over energy, so counts and shares are approximate.", "A shell's centre is the mean energy of the middle 80% of its filled states, over all its element's atoms, and its marks are the means around their 10% and 90% points. Its count includes its share of the bonds, so a formally empty shell has one too.", "Energies are from the Fermi level, and states are counted down to −17 eV. A shell may have gaps between its marks, so its centre is a mean and needn't be a level. Weight in a distant band can pull a mark far out, and the centre too.", "Densities of states are of both spins, and are converged to about 5%, except beside narrow peaks and in dips. Those at the Fermi level are averaged over about 0.1 eV, so beside a steep edge they take in its tail.", "The rest of the states lies in shells that aren't named, such as most elements' outer s, or in no orbital, as between the atoms. Most metals' empty p shells aren't projected on, so their neighbours' counts and shares take in part of that weight.", "The d shell of Y is wide enough to take in part of the neighbours' states, so its weight in the filled states and at the Fermi level can be too high.", "These states are calculated without spin–orbit coupling, which would split Se 4p and Te 5p."], "values": {"filled_shells": {"Y 4d": {"electrons_per_atom": 2.0, "centre_eV": -2.48, "lower_mark_eV": null, "upper_mark_eV": -0.4}, "Ga 4s": {"electrons_per_atom": 1.2, "centre_eV": -5.92, "lower_mark_eV": -6.6, "upper_mark_eV": -4.3}, "Ga 4p": {"electrons_per_atom": 2.5, "centre_eV": -1.05, "lower_mark_eV": -3.2, "upper_mark_eV": -0.4}, "Te 5s": {"electrons_per_atom": 1.6, "centre_eV": -12.14, "lower_mark_eV": -12.5, "upper_mark_eV": -11.6}, "Te 5p": {"electrons_per_atom": 4.5, "centre_eV": -3.76, "lower_mark_eV": -4.9, "upper_mark_eV": -2.6}, "Se 4p": {"electrons_per_atom": 4.6, "centre_eV": -4.49, "lower_mark_eV": -5.3, "upper_mark_eV": -3.5}}, "states_at_the_fermi_level_per_eV_per_atom": 0.43, "mean_states_per_eV_per_atom_in_ranges_from_the_fermi_level": {"−1.5 to 0 eV": 0.63, "−0.3 to 0 eV": 0.39, "0 to 0.3 eV": 0.27, "0 to 1.5 eV": 0.38}, "shares_at_the_fermi_level_percent": {"Y 4d": 65, "Ga 4p": 28, "Te 5p": 4, "the rest": 3}, "states_at_the_fermi_level_per_eV_per_atom_of_its_element": {"Y 4d": 0.57, "Ga 4s": 0.002, "Ga 4p": 0.64, "Te 5s": 0.003, "Te 5p": 0.067, "Se 4p": 0.023}}, "structure": {"cell": {"a": 8.365, "c": 21.557}, "sites": [["Y", "6c", 0, 0, 0.2436], ["Y", "18h", 0.1639, 0.8361, 0.0917], ["Ga", "9d", 0.5, 0, 0.5], ["Te", "3a", 0, 0, 0], ["Te", "9e", 0.5, 0, 0], ["Se", "3b", 0, 0, 0.5]], "relaxed_in": "r²SCAN+rVV10", "starting_structure": "a calculated one from the Alexandria database"}, "ground_state": {"method": "r²SCAN+rVV10", "program": "our DFT code", "energy_above_hull_meV_per_atom": 37, "magnetic_order": "none"}, "notes_on_the_results": {"notes": ["Part of Y 4d lies far down, among the s bands, which pull its lower mark down to −7.4 eV, so that isn't given as a value.", "Within 1.5 eV of the Fermi level the density of states, per eV and atom and averaged over about 0.1 eV, is highest (0.95) at −0.65 eV. It stays above half of that from −1.43 to −0.43 eV. Within 1.5 eV of the Fermi level it is lowest (0.19) at +0.20 eV."]}, "run_times": {"this_property": ["Our DFT code, r²SCAN+rVV10 single point with density of states (16 atoms, 5×5×5 k-mesh, 10×10×10 k-mesh for the density of states): 47 s on 16 vCPUs (AMD EPYC)."]}}